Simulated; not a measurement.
{"formula": "ZnGaAlTe4", "space_group": "I-4", "property": "spin–orbit splittings at the band edges", "method": {"name": "r²SCAN with spin–orbit coupling", "program": "dft", "known_error": "In our tests on 11 semiconductors with no atom heavier than tellurium, r²SCAN's split-off energies were typically 5% under the measured ones (in Carrier and Wei, arXiv:cond-mat/0403409), while its gaps are usually too narrow, and its spin splittings have had only one test against measurement (Sakano et al., arXiv:1205.3005)."}, "notes": ["The bands, and so the gap, were made self-consistent with spin–orbit coupling, with no atom moved.", "Coordinates of k are in the reciprocal axes of the conventional cell.", "The remaining notes are on the crystal's structure and ground state.", "The gap in r²SCAN+rVV10 is typically 20 to 30% too narrow, by our tests.", "With spin–orbit coupling a gap in r²SCAN+rVV10 is usually too narrow, so it needn't be nearer the real one than the gap without."], "values": {"r²SCAN_gap_without_the_coupling_eV": 1.52, "r²SCAN_gap_with_the_coupling_eV": 1.26, "valence_top_at": "Γ", "conduction_bottom_at": "zone-boundary point k = (0, 0, 1)", "valence_split_off_energy_eV": 0.83, "valence_spin_splitting_meV": 0, "valence_spin_splitting_coefficient_α_eV_Å": 0.1, "conduction_spin_splitting_meV": 0, "conduction_spin_splitting_coefficient_α_eV_Å": 0.13}, "structure": {"cell": {"a": 5.985, "c": 11.837}, "sites": [["Zn", "2a", 0, 0, 0], ["Ga", "2c", 0, 0.5, 0.25], ["Al", "2b", 0, 0, 0.5], ["Te", "8g", 0.2341, 0.263, 0.6328]], "relaxed_in": "r²SCAN+rVV10", "starting_structure": "a calculated one from the Open Quantum Materials Database"}, "ground_state": {"method": "r²SCAN+rVV10", "program": "dft", "energy_above_hull_meV_per_atom": 1, "magnetic_order": "none"}, "notes_on_the_results": {"notes": ["Without the coupling, the valence edge at Γ has three levels within 18 meV. With it, the second pair of levels there lies 13 meV lower than the first, and the third 839 meV lower. That fits one threefold level which the crystal field has split, with a split-off energy of 833 meV, though the levels' orbitals weren't examined.", "Without the coupling, the conduction edge isn't a threefold level that lies clear of the other bands, so it gets no split-off energy.", "Spins at the valence edge: the band's two branches lie within 1 meV of each other. Near Γ they part by 2αk, with a linear coefficient α of 0.10 eV Å across [0 0 1] and next to nothing along it. The two branches carry next to no spin.", "Spins at the conduction edge: the band's two branches lie within 1 meV of each other. Near the zone-boundary point k = (0, 0, 1) they part by 2αk, with a linear coefficient α of 0.13 eV Å across [0 0 1] and next to nothing along it. The spins turn the opposite way to k as k goes round the point, in Dresselhaus's pattern. Their component along any one axis makes up at most 50% of their squared length, with each direction of k weighted by its splitting squared. Rashba's pattern makes up 0% of the spins' squared length, with the same weights."]}, "run_times": {"this_property": ["r²SCAN single point, 2 runs (7 atoms): 8 s (4×4×4 k-mesh) and 10 s (200 k-points) on 4 vCPUs (AMD EPYC).", "r²SCAN single point with band energies, 2 runs (7 atoms, 4×4×4 k-mesh): 13 s (bands at 27 k-points) and 30 s (bands at 62 k-points) on 4 vCPUs (AMD EPYC).", "r²SCAN+SOC single point with band energies (7 atoms, 4×4×4 k-mesh, with a search for the band edges over many further k-points): 13 s on 16 vCPUs (AMD EPYC).", "Together these used 7.5 vCPU-minutes."]}}